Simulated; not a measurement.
{"subject": "Diffusion of one Mn adatom at an A step (with a square microfacet) of Os(0001)", "series": ["Adatoms at an A step (with a square microfacet) of Os(0001), in which the adatom changes", "Mn adatoms at an A step (with a square microfacet) of metals' close-packed faces, in which the substrate's metal changes"], "substrate": "The cell has Os₁₀₈ and one adatom, in 8.19 × 19.40 Å at 90°, and is 24.6 Å high. It was cut from the hcp crystal (a = 2.731 Å in r²SCAN+rVV10, and r²SCAN+rVV10's c/a of 1.578), with close-packed rows along x, and its lowest 54 atoms are held. The slab is the vicinal (1 0 -1 8) face, whose straight steps have no kinks and lie only four or five rows apart. The clean slab was relaxed in each semilocal method, also from one random shake, which found nothing lower by over 0.02 eV. No other reconstruction was tried, whatever the real face does.", "method": {"r²SCAN+rVV10": "Plane-wave PAW in the DFT code, with a cutoff of 570 eV (the middle of a smooth one), 4 × 2 k-points shifted off Γ, Gaussian smearing of 0.15 eV extrapolated to zero, and a dipole correction. Spin is collinear, with a free moment. Each site and saddle is converged to 0.03 eV/Å on DFT's own forces, and each saddle's DFT curvature along its path is negative or nearly zero, unless a doubt says otherwise. Forces had an SCF tolerance of 1e-6 eV an atom, which is looser than the default. Each energy had the default, and the program's search for lower electronic states.", "PBEsol": "Converged in the same way at its own lattice constant (-0.1%), with a cutoff of 420 eV. Its points began at r²SCAN+rVV10's, and it had no search of its own for other sites or paths.", "RPBE": "Converged in the same way at its own lattice constant (+1.2%), with a cutoff of 420 eV. Its points began at r²SCAN+rVV10's, and it had no search of its own for other sites or paths.", "search": "The learned potential PET-OMat-S v1.0.0, corrected to this case's 29 r²SCAN+rVV10 points, proposed the structures. From 18 unlike places it found 7 sites and traced 4 paths between sites, and 3 exchanges with one surface atom, of which DFT followed the lowest if it came within about 0.6 eV of the hops. Every energy here is DFT's, but which sites a saddle joins, and the stability of each point in other directions, rest on that corrected potential. An exchange that DFT didn't follow can still end far below the adatom's lowest site.", "left_out": "The energies have no zero-point or thermal part, and no spin–orbit coupling. The cell is neutral, and the surface has no defects but those named."}, "known_errors": ["Against 5 measured barriers along steps, r²SCAN+rVV10's median error is 35% (0.27 eV), and against 10 measured Ehrlich–Schwoebel barriers it is 0.15 eV (120% of their mean size), with 0.68 eV the worst. PBEsol's are 39% and 136%, and RPBE's 30% and 98%. Always guessing the median measured value would err by 18% and 0.05 eV (44%), so both miss our marks. It was noticed afterwards that one measured descent probably counts from a trap at the step's brink. Counted so, r²SCAN+rVV10's median error falls to 0.10 eV (85%), which still misses. Real steps have kinks, at which descent can be easier. On flat faces, mostly of metals, r²SCAN+rVV10's barriers have a median error of 26% against 87 measurements, which misses our mark of 20%.", "Against 26 measured adsorption energies of metal atoms, nearly all on metals, r²SCAN+rVV10's median error is 26% (0.53 eV; always guessing the measured median gives 15%), and it binds too strongly in 21. That misses our mark of 10%.", "A harder search from other starts, begun on another potential, was made for 7 random cases of this sort (1 slower one had not ended, and may do worse). It changed none of 27 barriers by over 0.03 eV, and 1 more had a value in only one of the searches. Rearranged structures are only met by chance, and it met one over 0.1 eV below the usual search's lowest in none of those cases.", "In 4 random cases at steps, one more layer with a finer k-mesh and more vacuum changed barriers by a mean of 0.02 eV (4% of their mean size) and at most 0.05 eV, and adsorption energies by a mean of 0.01 eV (1% or less of their mean size) and at most 0.01 eV. It changed one case's Ehrlich–Schwoebel barriers by more, from +0.09 to -0.06 eV by a hop, and from -0.07 to -0.16 by exchange. Wider terraces weren't tried. "], "meanings": "An adsorption energy is from the clean slab and the free atom, and is negative where the atom binds. The terrace's hop runs along the step, between the first and second rows behind the edge's own. A barrier for descending counts from the lowest site at the brink, or from the terrace's if the brink has none. An Ehrlich–Schwoebel barrier is the descent's saddle less that of the terrace's hop. In an exchange the adatom takes the place of an atom of the edge, and pushes it out to the step's foot. Exchange on the terrace and along the foot isn't covered, though on some (100) faces it is the terrace's easier move.", "energies_eV": {"barrier for hopping on the terrace": {"r²SCAN+rVV10": 0.168, "PBEsol": 0.239, "RPBE": 0.182}, "barrier for hopping along the step's foot": {"r²SCAN+rVV10": 0.612, "PBEsol": 0.754, "RPBE": 0.614}, "barrier for descending by a hop": {"r²SCAN+rVV10": 0.251, "PBEsol": 0.406, "RPBE": 0.258}, "adsorption energy at the step's foot": {"r²SCAN+rVV10": -4.813, "PBEsol": -5.198, "RPBE": -4.102}}, "agreement_between_methods": ["The barrier for hopping along the step's foot spans 0.142 eV among these 3 methods, or 22% of their mean size.", "The adsorption energy at the step's foot spans 1.096 eV among these 3 methods, or 23% of their mean size.", "They agree on the sign of each energy that more than one of them gives."], "rates_per_second": {"about": "At 25, 100, 250 and 400 °C, for crossing one copy of that saddle from the site that its barrier counts from, by transition-state theory with no tunnelling or recrossing. Every method takes r²SCAN+rVV10's prefactors, which treat the adatom alone, on a held slab, as a quantum harmonic oscillator. The prefactors haven't been checked against measurements, and an error of 0.1 eV in a barrier changes a rate 49-fold at 25 °C and 5.6-fold at 400 °C.", "hopping on the terrace": {"prefactor": "2.4e12, 2.4e12, 2.4e12, 2.4e12 (from vibrations of 2.9, 3.0 and 6.1 THz at the site, and 3.5 and 6.2 THz across the saddle)", "note": "The barrier is under 3 kT from 400 °C in r²SCAN+rVV10. The motion is then no longer by separate hops, and the rate is only a scale.", "r²SCAN+rVV10": "3.5e9, 1.3e10, 5.8e10, 1.3e11", "PBEsol": "2.2e8, 1.4e9, 1.2e10, 3.9e10", "RPBE": "2.0e9, 8.4e9, 4.2e10, 1.0e11", "fastest_over_slowest": "16, 9.1, 4.8, 3.4"}, "hopping along the step's foot": {"prefactor": "4.8e12, 4.8e12, 4.7e12, 4.7e12 (from vibrations of 3.7, 4.1 and 5.5 THz at the site, and 2.8 and 6.2 THz across the saddle)", "r²SCAN+rVV10": "2.2e2, 2.6e4, 6.0e6, 1.2e8", "PBEsol": "8.6e-1, 3.1e2, 2.6e5, 1.1e7", "RPBE": "2.0e2, 2.4e4, 5.8e6, 1.2e8", "fastest_over_slowest": "2.5e2, 83, 23, 12"}, "descending by a hop": {"prefactor": "2.6e12, 2.6e12, 2.6e12, 2.6e12 (from vibrations of 2.6, 3.0 and 6.1 THz at the site, and 3.1 and 5.9 THz across the saddle)", "r²SCAN+rVV10": "1.5e8, 1.1e9, 9.9e9, 3.4e10", "PBEsol": "3.6e5, 8.5e6, 3.2e8, 2.4e9", "RPBE": "1.1e8, 8.5e8, 8.4e9, 3.0e10", "fastest_over_slowest": "4.2e2, 1.2e2, 31, 14"}}, "sites_and_saddles_in_r²SCAN+rVV10": {"terrace site": {"nearest_neighbours_A": "1 Os at 2.56, 2 Os at 2.57", "distance_beyond_the_edge's_row_A": -3.03, "height_over_the_edge's_row_A": 2.02, "most_displaced_atom_of_the_slab": "Os, by 0.05 Å", "adatom's_Bader_charge_e": 0.67, "adatom's_Hirshfeld_moment_muB": 4.36, "cell's_moment_muB": 5.89, "change_in_the_work_function_eV": -0.44, "atoms_around_the_adatom_A": "Mn 0.00 0.00 0.00; Os 0.00 -1.15 -2.28; Os 1.41 1.26 -1.75; Os -1.41 1.26 -1.75; Os 0.00 3.43 -1.30; Os 2.74 -1.10 -2.29; Os -2.74 -1.10 -2.29; Os 0.00 0.91 -3.99"}, "saddle on the terrace": {"energy_over_the_terrace_site_eV": 0.168, "nearest_neighbours_A": "1 Os at 2.50, 1 Os at 2.52", "distance_beyond_the_edge's_row_A": -3.5, "height_over_the_edge's_row_A": 2.1, "most_displaced_atom_of_the_slab": "Os, by 0.06 Å", "adatom's_Bader_charge_e": 0.68, "adatom's_Hirshfeld_moment_muB": 4.5, "cell's_moment_muB": 6.21, "change_in_the_work_function_eV": -0.47, "adatom's_rough_share_of_the_motion_along_the_path": 0.99, "atoms_around_the_adatom_A": "Mn 0.00 0.00 0.00; Os 0.85 -0.67 -2.26; Os -0.58 1.75 -1.72; Os -1.91 -0.64 -2.24; Os 2.19 1.71 -1.73; Os -0.54 -2.90 -2.78; Os -3.29 1.71 -1.74; Os 0.83 3.90 -1.27"}, "site at the brink": {"energy_over_the_terrace_site_eV": 0.133, "nearest_neighbours_A": "1 Os at 2.53, 2 Os at 2.57", "distance_beyond_the_edge's_row_A": -0.71, "height_over_the_edge's_row_A": 2.04, "most_displaced_atom_of_the_slab": "Os, by 0.06 Å", "adatom's_Bader_charge_e": 0.61, "adatom's_Hirshfeld_moment_muB": 4.26, "cell's_moment_muB": 1.8, "change_in_the_work_function_eV": -0.45, "atoms_around_the_adatom_A": "Mn 0.00 0.00 0.00; Os 0.00 -1.06 -2.30; Os 1.40 1.19 -1.80; Os -1.40 1.19 -1.80; Os 2.74 -1.01 -2.30; Os -2.74 -1.01 -2.30; Os 0.00 0.97 -3.96"}, "saddle of the descent by a hop": {"energy_over_the_terrace_site_eV": 0.385, "nearest_neighbours_A": "2 Os at 2.52", "distance_beyond_the_edge's_row_A": 0.68, "height_over_the_edge's_row_A": 2.03, "most_displaced_atom_of_the_slab": "Os, by 0.03 Å", "adatom's_Bader_charge_e": 0.57, "adatom's_Hirshfeld_moment_muB": 4.58, "cell's_moment_muB": 2.82, "change_in_the_work_function_eV": -0.5, "adatom's_rough_share_of_the_motion_along_the_path": 0.99, "atoms_around_the_adatom_A": "Mn 0.00 0.00 0.00; Os -1.38 -0.22 -2.10; Os 1.38 -0.22 -2.10; Os 0.00 -2.37 -2.60; Os 0.00 -0.38 -4.28; Os -1.36 1.96 -3.74; Os 1.36 1.96 -3.74; Os -2.73 -2.37 -2.61; Os 2.73 -2.37 -2.61"}, "site at the step's foot": {"nearest_neighbours_A": "2 Os at 2.61, 2 Os at 2.71, 1 Os at 2.77", "distance_beyond_the_edge's_row_A": 2.35, "height_over_the_edge's_row_A": 0.07, "most_displaced_atom_of_the_slab": "Os, by 0.05 Å", "adatom's_Bader_charge_e": 0.73, "adatom's_Hirshfeld_moment_muB": 4.16, "cell's_moment_muB": 2.28, "change_in_the_work_function_eV": -0.14, "atoms_around_the_adatom_A": "Mn 0.00 0.00 0.00; Os -1.40 -0.13 -2.20; Os 1.40 -0.13 -2.20; Os 1.36 -2.27 -0.57; Os -1.36 -2.27 -0.57; Os 0.00 2.17 -1.72; Os 0.00 -2.45 -2.73; Os 2.74 2.15 -1.76; Os -2.74 2.15 -1.76"}, "saddle along the step's foot": {"energy_over_the_terrace_site_eV": -0.488, "nearest_neighbours_A": "1 Os at 2.47, 1 Os at 2.70, 2 Os at 2.94", "distance_beyond_the_edge's_row_A": 2.72, "height_over_the_edge's_row_A": 0.15, "most_displaced_atom_of_the_slab": "Os, by 0.08 Å", "adatom's_Bader_charge_e": 0.75, "adatom's_Hirshfeld_moment_muB": 4.42, "cell's_moment_muB": 3.19, "change_in_the_work_function_eV": -0.22, "atoms_around_the_adatom_A": "Mn 0.00 0.00 0.00; Os 0.00 -0.48 -2.43; Os 0.00 -2.60 -0.73; Os 1.36 1.81 -1.88; Os -1.37 1.81 -1.88; Os 2.73 -0.45 -2.35; Os -2.73 -0.45 -2.35; Os 2.73 -2.60 -0.73; Os -2.73 -2.60 -0.73"}}, "clean_surface": {"work_function_eV": {"r²SCAN+rVV10": 5.12, "PBEsol": 5.11, "RPBE": 4.85}}, "free_atom": {"moment_muB": {"r²SCAN+rVV10": 5.0, "PBEsol": 5.0, "RPBE": 5.0}}, "run_times": ["r²SCAN+rVV10 relaxation of a bulk metal in the DFT code (2 atoms): 18 s on 8 vCPUs (AMD EPYC).", "r²SCAN+rVV10 relaxation of a clean slab (108 atoms): 120 s on one H100.", "search for sites and paths on the learned potential PET-OMat-S v1.0.0 (109 atoms): 191 s on 8 vCPUs (Intel Xeon).", "r²SCAN+rVV10 single points that steer the search in the DFT code, 6 runs (109 atoms): 36 to 79 s each on one H100.", "search for sites and paths on the learned potential PET-OMat-S v1.0.0, corrected to the DFT points so far, 2 runs (109 atoms): 195 to 226 s each on 8 vCPUs (Intel Xeon).", "r²SCAN+rVV10 points that settle a minimum, and its search for lower states, in the DFT code, 3 runs (109 atoms): 84 to 119 s each on one H100.", "r²SCAN+rVV10 points that settle a saddle, and its search for lower states, in the DFT code, 3 runs (109 atoms): 125 to 143 s each on one H100.", "r²SCAN+rVV10 single point of a clean slab, with the search for lower states, in the DFT code (108 atoms): 113 s on one H100.", "r²SCAN+rVV10 states of a free atom in the DFT code (1 atoms): 38 s on 8 vCPUs (AMD EPYC).", "r²SCAN+rVV10 single points for the adatom's vibrations in the DFT code, 6 runs (109 atoms): 78 to 88 s each on one H100.", "PBEsol relaxation of a bulk metal in the DFT code (2 atoms): 9 s on 8 vCPUs (AMD EPYC).", "PBEsol relaxation of a clean slab, 2 runs (108 atoms): 11 to 28 s each on one H100.", "PBEsol single point of a clean slab, with the search for lower states, in the DFT code (108 atoms): 26 s on one H100.", "PBEsol states of a free atom in the DFT code (1 atoms): 10 s on 8 vCPUs (AMD EPYC).", "PBEsol points that settle a minimum, and its search for lower states, in the DFT code, 3 runs (109 atoms): 39 to 64 s each on one H100.", "PBEsol points that settle a saddle, and its search for lower states, in the DFT code, 3 runs (109 atoms): 48 to 64 s each on one H100.", "RPBE relaxation of a bulk metal in the DFT code (2 atoms): 9 s on 8 vCPUs (AMD EPYC).", "RPBE relaxation of a clean slab, 2 runs (108 atoms): 13 to 44 s each on one H100.", "RPBE single point of a clean slab, with the search for lower states, in the DFT code (108 atoms): 28 s on one H100.", "RPBE states of a free atom in the DFT code (1 atoms): 13 s on 8 vCPUs (AMD EPYC).", "RPBE points that settle a minimum, and its search for lower states, in the DFT code, 3 runs (109 atoms): 46 to 63 s each on one H100.", "RPBE points that settle a saddle, and its search for lower states, in the DFT code, 3 runs (109 atoms): 47 to 53 s each on one H100."]}